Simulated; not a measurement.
{"film": "amorphous InGaZnO₄ of low density (4.75 g/cm³)", "defect": "one added H", "method": "Plane-wave PAW DFT in VASP 6.6.1, with the potentials In_d, Ga_d_GW, Zn, O and H, at 450 eV, in a periodic amorphous cell of about 72 metal atoms, made self-consistent at the one k-point (¼, ¼, ¼). Each run begins with a rough one in PBEsol, which in a charged cell gives a BRMIX warning, as it starts from neutral atoms. Every run is a single point at a structure that r²SCAN relaxed in our DFT code, in a cell that a learned potential had quenched. A defect's structure is a minimum from a search about one site. It needn't be the lowest there, nor its charge the stable one. The cell has one defect for about 100 O, and a uniform background cancels any charge. Its O are matched to the perfect film's by the least movement, which also names any vacant site, and a distance from the defect is from the nearest of that site and its H. r²SCAN and LAK are meta-GGAs, and HSE06 is a screened hybrid. A hyperfine coupling, as ESR or ENDOR sees it, is between the cell's one unpaired electron and a nucleus, with the atoms at rest, scalar relativity and no spin–orbit coupling. It has an isotropic (Fermi contact) part and a dipolar one, and its principal values include both. The core's polarisation is included for O, and left out for the metals. The nuclear g-factors are 5.586 for ¹H, −0.758 for ¹⁷O, 1.231 for ¹¹⁵In, 1.344 for ⁶⁹Ga and 0.350 for ⁶⁷Zn, from PySCF's table. An atom's spin is that within its own sphere, so the atoms' spins add up to less than one, and H's small sphere holds only about 37% of a neutral H atom's. The spread is the share of the atoms over which the spin lies, by the participation ratio of their spins' sizes. The pattern's standard deviation is that in field of all the ESR lines together, resolved splittings included, from the couplings of all the cell's In, Ga and H, taken as those isotopes, over all directions, at a g of 2 and in a much greater field. It isn't one line's width, and where one nucleus gives most of it, ESR may see separate lines. In, Ga and Zn count as bonded to O within 2.65, 2.35 and 2.5 Å, and to H within 2.45, 2.2 and 2.25, and H to O within 1.3.", "film's_making": "The film is modelled by 8 cubic, periodic and stoichiometric cells of 168 atoms, with no surface and no hydrogen of their own. A learned potential cooled each from a melt, at 10 K/ps from 1,900 to 700 K, in a swollen box that it then released, which left it less dense, with wider voids. r²SCAN relaxed the cells to zero pressure, though a cube keeps a shear stress of about 1 GPa, and aged them: it put a vacancy (neutral, and +2) or a proton at each O, or a hydride beside each metal atom, relaxed, undid that and relaxed again, and kept any form that was over 0.04 eV lower with no O–O or metal–metal bond. A wider search can still find lower ones. A sputtered or ALD film isn't made so, and its structure may differ.", "known_errors": "Such a form is almost never the stable one, and many sites have none. Of about 2,100, 99% lay over the mean of the two neighbouring charges in HSE06, and a neutral H atom by 1.7 to 3.2 eV. In eight small radicals in r²SCAN, each element's largest principal values were on average within 3% of those of PySCF with all electrons. In another, whose spin lies in a p orbital of O, r²SCAN's isotropic part there was 50% too large, and HSE06's 4%. At a Zn with spin in its d shell, the core's term that is left out can exceed the isotropic coupling. In six defects' cells in r²SCAN, four k-points moved the largest isotropic coupling by at most 3%, though in three the gap closed, so a larger cell, which wasn't tried, might not hold the electron so. LAK's and HSE06's values are at r²SCAN's structure, and would differ at their own. No second code has repeated a film.", "lab_check": "Against the largest principal values at ten nuclei, of interstitial Zn in ZnSe, H in CaF₂, muonium in MgO and the radicals ZnH, GaO and InO, HSE06's median miss was 5%, with eight within 30%, which passes our bars of 15% and three quarters. r²SCAN's was 5%, and LAK's 6%. But the only Ga and In among them, in GaO and InO, were 46 and 68% too small in HSE06, 30 and 44% in r²SCAN, and 10 and 12% in LAK. We found no measured coupling of a vacancy, or in a film.", "series": "Hyperfine couplings: added H atoms in amorphous InGaZnO₄ of low density (4.75 g/cm³)", "cell": {"name": "cell 1, site 100", "atoms_with_no_defect": "In24 Ga24 Zn24 O96", "side_Å": 13.92, "film's_density_g/cm³": 4.75}, "charge": "0", "hydrogen_is": "H on metal", "about_this_form": ["This form is a minimum in r²SCAN, but not in HSE06. Relaxing it in HSE06 in our DFT code led to another structure, with a move of 1.5 Å and a formation energy about 1.6 eV lower, whose highest electron lies in the conduction band. All values here, HSE06's included, are at r²SCAN's structure."], "electrons": "one fewer than O²⁻, OH⁻, H⁻ and H₂ need, as with a neutral H atom or a hole on O", "spin's_spread": {"r²SCAN": 0.048, "LAK": 0.049, "HSE06": 0.042}, "atom_with_the_most_spin_in_its_sphere": {"r²SCAN": "H 168", "LAK": "H 168", "HSE06": "H 168"}, "nuclei,_which_are_any_H_and_the_atoms_with_the_most_spin_or_contact_density": [{"nucleus": "¹H of atom 168", "neighbours_(and_how_many_O_each_metal_has)": "Zn at 1.76 Å (3 O), Zn at 1.78 Å (4 O); nearest O at 2.26 and 2.35 Å", "spin_in_s,_p_and_d": {"r²SCAN": "0.189 0.001 0.000", "LAK": "0.186 0.000 0.000", "HSE06": "0.222 0.000 0.000"}, "isotropic_coupling_MHz": {"r²SCAN": 735, "LAK": 719, "HSE06": 846}, "principal_values_MHz": {"r²SCAN": [731, 735, 739], "LAK": [715, 719, 723], "HSE06": [842, 846, 851]}}, {"nucleus": "¹⁷O of atom 99", "neighbours_(and_how_many_O_each_metal_has)": "Ga at 1.85 Å (4 O), Zn at 1.90 Å (4 O), Zn at 1.94 Å (4 O)", "from_the_defect_Å": 2.35, "in_the_perfect_film": "Ga at 1.84 Å (4 O), Zn at 1.91 Å (4 O), Zn at 1.94 Å (4 O)", "moved_from_there_Å": 0.16, "spin_in_s,_p_and_d": {"r²SCAN": "0.006 0.103 0.000", "LAK": "0.006 0.109 0.000", "HSE06": "0.006 0.105 0.000"}, "isotropic_coupling_MHz": {"r²SCAN": -48.7, "LAK": -53.3, "HSE06": -45.1}, "principal_values_MHz": {"r²SCAN": [-28.7, -29.1, -88.4], "LAK": [-33.5, -33.9, -92.5], "HSE06": [-24.6, -24.9, -85.9]}}, {"nucleus": "¹⁷O of atom 79", "neighbours_(and_how_many_O_each_metal_has)": "Ga at 1.96 Å (5 O), In at 2.07 Å (5 O), In at 2.12 Å (4 O); H at 2.26 Å", "from_the_defect_Å": 2.26, "in_the_perfect_film": "Ga at 2.03 Å (5 O), In at 2.09 Å (5 O), In at 2.16 Å (4 O), Zn at 2.21 Å (4 O)", "moved_from_there_Å": 0.38, "spin_in_s,_p_and_d": {"r²SCAN": "0.004 0.103 0.000", "LAK": "0.004 0.105 0.000", "HSE06": "0.005 0.106 0.000"}, "isotropic_coupling_MHz": {"r²SCAN": -32.6, "HSE06": -30.5}, "principal_values_MHz": {"r²SCAN": [-12.6, -12.8, -72.4], "LAK": [-18.0, -18.3, -75.1], "HSE06": [-9.8, -10.0, -71.8]}}, {"nucleus": "⁶⁷Zn of atom 63", "neighbours": "O at 1.92, 1.94, 1.95 and 2.25 Å; H at 1.78 Å; nearest metal Zn at 2.92 Å", "from_the_defect_Å": 1.78, "in_the_perfect_film": "O at 1.93, 1.93, 1.94 and 2.17 Å; nearest metal In at 2.97 Å", "moved_from_there_Å": 0.2, "spin_in_s,_p_and_d": {"r²SCAN": "-0.013 -0.004 0.087", "LAK": "-0.014 -0.006 0.093", "HSE06": "-0.014 -0.002 0.073"}, "isotropic_coupling_MHz": {"r²SCAN": -60.0, "LAK": -59.1, "HSE06": -64.2}, "principal_values_MHz": {"r²SCAN": [-49.8, -51.8, -78.5], "LAK": [-48.6, -50.0, -78.8], "HSE06": [-53.4, -58.8, -80.4]}}, {"nucleus": "⁶⁷Zn of atom 53", "neighbours": "O at 1.90, 1.93 and 1.94 Å; H at 1.76 Å; nearest metal Zn at 2.92 Å", "from_the_defect_Å": 1.76, "in_the_perfect_film": "O at 1.89, 1.94, 1.95 and 2.21 Å; nearest metal Ga at 2.89 Å", "moved_from_there_Å": 0.1, "spin_in_s,_p_and_d": {"r²SCAN": "-0.002 0.020 0.048", "LAK": "-0.002 0.019 0.050", "HSE06": "-0.001 0.024 0.041"}, "isotropic_coupling_MHz": {"r²SCAN": -10.1, "LAK": -10.1, "HSE06": -9.6}, "principal_values_MHz": {"r²SCAN": [5.5, -12.0, -23.7], "LAK": [5.6, -11.9, -24.1], "HSE06": [6.8, -13.2, -22.6]}}, {"nucleus": "¹¹⁵In of atom 0", "neighbours": "O at 2.05, 2.06, 2.07, 2.12 and 2.56 Å; nearest metal Ga at 3.07 Å", "from_the_defect_Å": 2.69, "in_the_perfect_film": "O at 2.05, 2.06, 2.09, 2.12 and 2.51 Å; nearest metal Ga at 3.05 Å", "moved_from_there_Å": 0.02, "spin_in_s,_p_and_d": {"r²SCAN": "-0.002 -0.002 0.000", "LAK": "-0.002 -0.003 0.000", "HSE06": "-0.002 -0.003 0.000"}, "isotropic_coupling_MHz": {"r²SCAN": -45.8, "LAK": -50.2, "HSE06": -48.9}, "principal_values_MHz": {"r²SCAN": [-44.6, -45.1, -47.9], "LAK": [-48.7, -49.2, -52.8], "HSE06": [-47.4, -48.0, -51.3]}}, {"nucleus": "¹¹⁵In of atom 4", "neighbours": "O at 2.03, 2.04, 2.11 and 2.12 Å; nearest metal Ga at 3.39 Å", "from_the_defect_Å": 3.14, "in_the_perfect_film": "O at 2.03, 2.04, 2.12 and 2.16 Å; nearest metal Ga at 3.41 Å", "moved_from_there_Å": 0.06, "spin_in_s,_p_and_d": {"r²SCAN": "-0.002 -0.003 0.001", "LAK": "-0.002 -0.003 0.001", "HSE06": "-0.002 -0.003 0.001"}, "isotropic_coupling_MHz": {"r²SCAN": -44.8, "LAK": -58.6, "HSE06": -50.2}, "principal_values_MHz": {"r²SCAN": [-44.3, -44.6, -45.4], "LAK": [-58.0, -58.5, -59.4], "HSE06": [-49.8, -50.1, -50.7]}}], "ESR_pattern's_standard_deviation_mT": {"whole": {"r²SCAN": 14.9, "LAK": 15.4, "HSE06": 16.9}, "without_the_nucleus_that_adds_most": {"r²SCAN": 7.1, "LAK": 8.4, "HSE06": 7.6}}, "run_times": ["r²SCAN single point with spin, and hyperfine couplings, in VASP (169 atoms): 3,689 s on 16 vCPUs (AMD EPYC).", "LAK single point with spin, and hyperfine couplings, in VASP (169 atoms): 1,487 s on 16 vCPUs (Intel Xeon).", "HSE06 single point with spin, and hyperfine couplings, in VASP (169 atoms): 3,523 s on 32 vCPUs (Intel Xeon)."]}